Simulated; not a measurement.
{"material": "amorphous Lu₀.₆B₀.₄O₁.₅ on GaN", "family": "amorphous insulators on GaN and silicon carbide", "design": {"channel": "GaN", "host": "Lu", "guest": "B", "share": 0.4, "nitrogen": 0}, "what": "band alignment of amorphous Lu₀.₆B₀.₄O₁.₅ on GaN(0001)", "method": "The line-up is the mean of 10 stacks in r²SCAN, and the insulator's edges are the median of 6 vibrating cells in dielectric-dependent PBE0. All were quenched with the learned potential PET-MAD. The channel's edges are HSE06's, with spin–orbit coupling. The code is our DFT code, but for the channel's lattice and spin–orbit shift and the permittivity, which are VASP's. The interfaces are abrupt, with no interlayer. A stack has a gap if r²SCAN gives it over 0.3 eV at its one k-point. The others are averaged in, and the barriers are unsound if they are the majority. The optical permittivity is from r²SCAN in VASP.", "check_against_measurements": {"summary": "Barriers for holes were compared with 18 photoemission values from three groups, mostly of simple oxides on GaN. A change of insulator within one group's values was 0.63 eV off, against 1.03 eV for predicting no change, but among the metal oxides alone it was hardly better than predicting no change. Barriers for electrons failed the same check (1.6 eV off, no better than no change), and oxynitrides, the interface's own dipole and the other properties are unchecked.", "properties": {"barrier for holes": {"bar": "missed, with an error in a change of 0.63 eV, where 0.5 was allowed and predicting no change gives 1.03", "least_change_taken_as_resolved": "0.65 eV"}}, "failed": {"barrier for electrons": "an error in a change of 1.63 eV, against a bar of 0.50 and 1.60 for predicting no change"}}, "known_limit": "Against 12 measured cases on GaN and SiC, ten of this method's conduction edges were within about 0.8 eV, as often high as low. MgO's was about 3 eV too low, and that of an oxide of Al and Ti 1.5 eV too high. So a change in the barrier for electrons between insulators was no better than predicting none.", "caveats": ["By our own rule, a cell is partly crystallised if its cations' strongest Bragg peak is over half a perfect crystal's. Glassy ones have 0.15 to 0.4 of it, and some lie between.", "The hybrid's gaps of these glasses can miss those of real films by about 2 eV either way. Silica's is 9.9 eV against a measured 8.9 (Afanas'ev and Stesmans, 2000), and MgO's barriers on GaN are 2.3 eV for holes and 0.1 for electrons, against a measured 1.2 and 2.8 (Supardan and colleagues, 2019)."], "percent_of_stacks_with_a_gap": 100.0, "channel_gap_ev": 3.154, "values": {"electron_barrier_ev": 2.671, "hole_barrier_ev": 0.965, "insulator_gap_ev": 6.79, "density_g_cm3": 6.995, "optical_permittivity": 3.133}, "standard_errors_of_sampling": {"electron_barrier_ev": 0.09, "hole_barrier_ev": 0.119, "insulator_gap_ev": 0.055, "density_g_cm3": 0.074, "optical_permittivity": 0.036}, "partly_crystallised_but_counted_with_the_rest": {"stacks": "0 of 10", "cells_of_the_glass": "0 of 6"}, "definitions": "The barrier for holes is the channel's valence edge less the insulator's, and that for electrons is the insulator's conduction edge less the channel's. By our own rule, the glass's valence edge passes over one filled level for every 20 anions, which in oxides usually puts it 0.2 to 0.7 eV under the highest, and with nitrogen can put it further. Its conduction edge passes over up to as many empty levels that are spread over fewer than ten atoms.", "run_times": ["r²SCAN and HSE06 on the channel's crystal in our DFT code (4 atoms): 11 s on 16 vCPUs (Intel Xeon).", "melt, quench and vibrations of the glass with PET-MAD, 6 runs (110 atoms): 1,332 to 1,595 s each on 4 vCPUs (Intel Xeon).", "r²SCAN relaxation of the glass in our DFT code, 6 runs (110 atoms): 280 to 858 s each on 16 vCPUs (AMD EPYC, Intel Xeon).", "levels of the glass in our DFT code, once with HSE06 and twice with dielectric-dependent PBE0, 6 runs (110 atoms): 381 to 965 s each on 16 vCPUs (AMD EPYC).", "melt and quench of the insulator on the channel with PET-MAD, 10 runs (292 atoms): 625 to 1,617 s each on 16 vCPUs (AMD EPYC, Intel Xeon).", "r²SCAN relaxation of the stack in our DFT code, 10 runs (382 atoms): 405 to 1,463 s each on 16 vCPUs (AMD EPYC, Intel Xeon)."]}